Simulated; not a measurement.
{"step": "Ni(CH3N(CH3)CH2CHN(CH3)CH3)* → Ni* + CH3N(CH3)CH2CHN(CH3)CH3*", "face": "NiAl(100)", "about": "Part of a network of reactions for the thermal atomic layer deposition of NiAl on itself. The slab was cut from the crystal at rev-vdW-DF2's lattice (a = 2.881 Å), and is 8.6 Å thick, with its lowest 57% of atoms held and Al outermost. In rev-vdW-DF2 its surface energy is 26% above that of the lowest face that was tried, (110), at chemical potentials midway between those of the film's equilibria with its two neighbouring solids. In rev-vdW-DF2's tests of this slab with Cl, CO and an adatom, a finer k-mesh than the energies' moved an energy of adsorption by up to 0.02 eV (1.4%), a wider cell (where the site was the same) by 0.007 eV (0.4%), and more held layers by 0.03 eV (1.9%), where the percentages are of those energies' mean size.", "method": "Plane-wave PAW DFT in our DFT code. rev-vdW-DF2 made the structures and vibrations, from starts that learned potentials proposed, and r²SCAN+rVV10, optB88-vdW and RPBE are single points on those structures. optB88-vdW is close kin to rev-vdW-DF2, so their agreement shows little, and RPBE has no dispersion, so it binds large fragments too weakly. A star marks what is adsorbed. Each fragment is alone in its cell on a clean face, where a film that grows is crowded and rough. Energies are electronic, with no zero-point energy unless they say so. The slab is Al48Ni36, with its lowest 48 atoms held, in a cell of 1.00 nm² by 27.5 Å, with a dipole correction. Its k-mesh is 2×2 shifted for structures and 3×3 shifted for energies, which are extrapolated from a Gaussian smearing of 0.2 eV. Each energy had a search for lower electronic states. rev-vdW-DF2's also tested for a magnet, and the other methods have spin only where it found one. Wavenumbers are with the slab held still, so by the reduced mass the stretch of a bond to one of its atoms is too low, by up to about half where that atom is much the lighter. Reactants and products are each at their lowest found, and apart, from runs that aren't among those timed here. Atoms count as bonded within 1.22 times the sum of their covalent radii plus 0.1 Å, and hollows of different stacking aren't told apart.", "search": "The learned potential PET-MAD began 32 scans, and refined the lowest, which it also tried at 24 other places. Another learned potential climbed from 32 copies of the lowest tops. DFT tried 3 of the lowest paths, and a lower one may exist. Moves between sites and conformers are taken to be faster than the step. One calculator jumped between all these structures, which is the likely cause of any warning on its trajectory's energy.", "known_errors": ["Against 15 barriers of small molecules on Ru, Rh, Ir and NiAl, derived from measurements (three are those of functionals that match molecular beams, one of them RPBE), the mean absolute error was 0.41 eV (46% of the mean size) in rev-vdW-DF2, 0.50 (55%) in r²SCAN+rVV10, 0.35 (39%) in optB88-vdW and 0.16 (18%) in RPBE. On average rev-vdW-DF2 put the 7 from the gas 0.56 eV (77%) too low, the 5 splittings on the surface 0.29 eV (31%) too low and the 3 recombinations 0.28 eV (22%) too high. In rev-vdW-DF2, 29 differences between them of over 0.2 eV (0.87 on average) were 58% off, and 86% had the right sign. So rev-vdW-DF2 missed our pass mark (0.2 eV and 25%, with differences under 50% off and 85% right in sign). RPBE met it. Trends between faces are barely tested. No measured case had a halogen, a precursor or a large ligand, or was on Mo or a silicide.", "In all 26 whole reactions that were checked against tabulated enthalpies (of metal halides, carbonyls and RuO₄), all four methods put the way from the gaseous precursor to the film too far uphill, by a mean 1.6 to 1.9 eV a molecule (47% to 57% of the mean size). Their spread doesn't show this error, and how it's shared among the steps is unknown.", "A random 162 steps were searched again on PET-MAD alone, about three times as hard and from another seed. In rev-vdW-DF2 its top was over 0.1 eV lower (about 14% of a typical barrier) in 24, and that much higher in 11. Only 10 of the lower ones were converged saddles that lead to the products, and those were at most 0.5 eV lower.", "As a test of the program alone, VASP made r²SCAN+rVV10 single points on the same structures for 1099 steps of smaller fragments without spin. Its barriers differed from our DFT code's by a mean 0.004 eV (0.6% of their mean size), and by at most 0.03."], "outcome": "The top is a saddle that was converged on DFT's forces, with a negative curvature along its mode. DFT relaxations from its two sides gave the structures before and after it. Those could stop at 0.05 eV/Å, so either may be a shelf and no true minimum.", "reaction_energy_eV": {"rev-vdW-DF2": 0.0, "r²SCAN+rVV10": 0.12, "optB88-vdW": -0.01, "RPBE": 0.06, "range": "0.13 eV, of values near zero (0.13 eV without RPBE)", "signs": "too near zero to tell"}, "in_rev-vdW-DF2": {"apart": {"Ni(CH3N(CH3)CH2CHN(CH3)CH3)*": "Ni to 4 Al and 1 Ni; N to 1 Al; C to 1 Al", "Ni*": "Ni to 4 Al", "CH3N(CH3)CH2CHN(CH3)CH3*": "N to 1 Al (×2); C to 1 Al"}, "along_the_path": {"before": {"eV_against_the_top_on_the_structures_mesh": -1.18, "parting_Ni1–N6_Å": 1.94, "bonded": "Ni to 4 Al and 1 Ni; C to 1 Al; N to 1 Al"}, "top": {"eV_against_the_top_on_the_structures_mesh": 0.0, "parting_Ni1–N6_Å": 2.09, "bonded": "Ni to 2 Al; C to 1 Al; N to 1 Al"}, "after": {"eV_against_the_top_on_the_structures_mesh": -0.83, "parting_Ni1–N6_Å": 3.65, "bonded": "Ni to 4 Al; C to 1 Al; N to 1 Al"}}, "at_the_top": {"bonds_to_the_slab_Å": {"Ni1–Al(s)": [2.25, 2.32], "C11–Al(s)": [2.06], "N16–Al(s)": [2.19]}, "own_bonds_Å": {"Ni1–N6": 2.09, "C2–N6": 1.48, "N6–C7": 1.48, "N6–C11": 1.54, "C11–C13": 1.54, "C13–N16": 1.51, "N16–C17": 1.49, "N16–C21": 1.49}, "bader_charge_e": -1.64, "bader_charges_e": {"Ni1": -0.79, "C2": 0.3, "N6": -0.9, "C7": 0.28, "C11": -0.31, "C13": 0.27, "N16": -1.1, "C17": 0.26, "C21": 0.27}, "work_function_eV": {"clean": 4.22, "with_it": 2.77}, "largest_move_of_a_slab_atom_Å": 0.18, "structure_Å": "Ni1 0.00 0.00 1.71; C2 -0.21 1.80 3.91; H3 0.27 0.94 4.39; H4 -0.76 2.38 4.69; H5 0.57 2.44 3.47; N6 -1.13 1.34 2.85; C7 -2.09 0.37 3.44; H8 -1.53 -0.52 3.77; H9 -2.62 0.79 4.32; H10 -2.82 0.05 2.68; C11 -1.79 2.55 2.18; H12 -1.14 3.40 2.46; C13 -3.19 2.82 2.75; H14 -3.19 2.85 3.86; H15 -3.89 2.02 2.44; N16 -3.84 4.11 2.33; C17 -3.08 5.25 2.88; H18 -2.08 5.30 2.44; H19 -3.61 6.19 2.65; H20 -3.00 5.14 3.98; C21 -5.19 4.13 2.96; H22 -5.70 5.07 2.71; H23 -5.79 3.29 2.58; H24 -5.09 4.04 4.06; Al(s) 0.71 1.14 -0.10; Al(s) -0.96 -1.27 0.02; Al(s) -1.73 2.61 0.12; Al(s) -4.11 4.29 0.16"}}, "run_times": ["a search for a fragment's poses with the learned potential PET-MAD (108 atoms): 876 s on 16 vCPUs (AMD EPYC).", "a search for a step's saddles with the learned potential PET-MAD (108 atoms): 1,671 s on 16 vCPUs (Intel Xeon).", "rev-vdW-DF2 search for a saddle and its ends in our DFT code, with the learned potential PET-MAD choosing the steps, 2 runs (108 atoms): 973 to 2,877 s each on 16 vCPUs (Intel Xeon).", "rev-vdW-DF2 relaxation of a slab in our DFT code (84 atoms): 53 s on 16 vCPUs (Intel Xeon).", "rev-vdW-DF2 single point on a slab in our DFT code, with a search for lower electronic states, 3 runs (84 to 108 atoms): 37 to 292 s each on 16 vCPUs (AMD EPYC, Intel Xeon).", "r²SCAN+rVV10 single point on a slab in our DFT code, with a search for lower electronic states, 2 runs (84 to 108 atoms): 130 to 298 s each on 16 vCPUs (AMD EPYC, Intel Xeon).", "optB88-vdW single point on a slab in our DFT code, with a search for lower electronic states, 2 runs (84 to 108 atoms): 73 to 112 s each on 16 vCPUs (Intel Xeon).", "RPBE single point on a slab in our DFT code, with a search for lower electronic states, 2 runs (84 to 108 atoms): 44 to 125 s each on 16 vCPUs (Intel Xeon).", "searches for saddles and their ends with a learned potential, and not DFT (108 atoms): 35 s on one shared H100.", "rev-vdW-DF2 force constants of an adsorbate by finite differences in our DFT code, 4 runs (108 atoms): 437 to 759 s each on 16 vCPUs (AMD EPYC)."]}